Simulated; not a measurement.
{"material": "amorphous Er₀.₅Si₀.₅O₁.₂₇N₀.₃₂ on monolayer MoS₂", "family": "amorphous insulators on monolayer channels", "design": {"channel": "MoS2", "host": "Er", "guest": "Si", "share": 0.5, "nitrogen": 0.2}, "what": "one cell of amorphous Er₀.₅Si₀.₅O₁.₂₇N₀.₃₂", "formula": "Er21N13O54Si21", "method": "Quenched from the melt with the learned potential PET-MAD, which also gave the vibrations, and relaxed with its cell in r²SCAN (our DFT code). The gap with vibrations is from one snapshot, so its difference from the gap at rest is noisy. A gap is at Γ. It passes over one filled level for every 20 anions, and up to as many empty ones that are spread over fewer than ten atoms. The optical permittivity is from r²SCAN in VASP.", "check_against_measurements": {"summary": "This method failed its check, against 20 barriers for holes by photoemission on MoS₂ and WS₂ of one or more layers. A change of insulator was 1.31 eV off (root mean square), where 0.5 was allowed and predicting no change gives 1.28. The values were 1.0 eV off, and the worst, one each of TiO₂ and ZnO, 2.5 eV. Three changes of channel on silica were 0.95 eV off, against 0.57. Six conduction edges by internal photoemission were from 0.4 eV too low to 1.4 eV too high. These figures are from before hydrogen was tethered to the anions in the melt. The channel's gap, which the barrier for electrons subtracts, is unchecked, as are the density, the permittivity and the bonds.", "properties": {}}, "known_limit": "Where our DFT code holds a lanthanide's 4f shell in the core, it uses pslibrary's PAW files with an added f projector. That projector was set by agreement with VASP, so a repeat in VASP isn't wholly independent.", "caveats": ["The learned potential treated Er as Y. DFT has Er with its 4f shell in the core, so the edges leave out any 4f levels.", "By our own rule, a cell is partly crystallised if its cations' strongest Bragg peak is over half a perfect crystal's. Glassy ones have 0.15 to 0.4 of it, and some lie between.", "The hybrid's gaps of these glasses can miss those of real films by about 2 eV either way. Silica's is 9.9 eV against a measured 8.9 (Afanas'ev and Stesmans, 2000)."], "quench_ps": 13.8, "partly_crystallised": false, "density_g_cm3": 5.999, "optical_permittivity_zz": 3.345, "gap_ev": {"r2scan": 3.983, "hse06": 4.894, "dielectric_dependent_pbe0": 6.052, "dielectric_dependent_pbe0_with_vibrations": 5.731}, "cations": {"Er": {"anions_around": 6.714, "median_bond_angstrom": 2.311}, "Si": {"anions_around": 4.0, "median_bond_angstrom": 1.658}}, "largest_force_left_ev_angstrom": 0.019, "structure_from_learned_potential": {"lattice_angstrom": [[11.368, 0.0, 0.0], [0.0, 11.368, 0.0], [0.0, 0.0, 11.368]], "sites_fractional": [["Si", 0.6787, 0.6116, 0.8529], ["Er", 0.879, 0.8622, 0.817], ["Si", 0.0209, 0.9639, 0.3633], ["O", 0.205, 0.7165, 0.307], ["Er", 0.0509, 0.3135, 0.8494], ["O", 0.3667, 0.4951, 0.9234], ["Er", 0.7663, 0.411, 0.6089], ["O", 0.4615, 0.9452, 0.872], ["O", 0.3736, 0.6696, 0.1455], ["N", 0.0594, 0.4556, 0.9954], ["O", 0.5467, 0.9252, 0.1148], ["Si", 0.5638, 0.2977, 0.2211], ["O", 0.7147, 0.4933, 0.7756], ["N", 0.9933, 0.8189, 0.3106], ["O", 0.9679, 0.3862, 0.6559], ["O", 0.8637, 0.2869, 0.4662], ["Si", 0.1504, 0.7139, 0.8384], ["O", 0.5877, 0.6304, 0.5028], ["Er", 0.4478, 0.9484, 0.5863], ["Si", 0.9798, 0.3636, 0.0833], ["Er", 0.0488, 0.7959, 0.5595], ["Er", 0.2371, 0.1429, 0.5012], ["N", 0.0435, 0.1702, 0.5839], ["O", 0.4961, 0.1719, 0.1867], ["O", 0.8728, 0.7843, 0.6296], ["N", 0.364, 0.5342, 0.5822], ["O", 0.2628, 0.7188, 0.9341], ["Er", 0.5232, 0.9903, 0.3039], ["Si", 0.1705, 0.9432, 0.7439], ["O", 0.9731, 0.3691, 0.229], ["N", 0.0329, 0.9542, 0.6949], ["Si", 0.687, 0.62, 0.4012], ["N", 0.4641, 0.4003, 0.2564], ["O", 0.6533, 0.0829, 0.848], ["Si", 0.5366, 0.253, 0.7034], ["O", 0.8227, 0.772, 0.1428], ["Si", 0.3625, 0.1932, 0.1295], ["O", 0.7245, 0.0003, 0.2868], ["Si", 0.9581, 0.0536, 0.6157], ["O", 0.2668, 0.0253, 0.6692], ["Er", 0.3774, 0.8792, 0.0531], ["Si", 0.3452, 0.7291, 0.2757], ["O", 0.0847, 0.3749, 0.4609], ["O", 0.14, 0.96, 0.4385], ["O", 0.2683, 0.3235, 0.6342], ["N", 0.6839, 0.2608, 0.7039], ["Si", 0.3264, 0.3676, 0.2903], ["Er", 0.9152, 0.6205, 0.0205], ["O", 0.4727, 0.1276, 0.6787], ["O", 0.6737, 0.273, 0.3087], ["O", 0.8036, 0.6785, 0.8732], ["O", 0.3735, 0.3084, 0.0463], ["Er", 0.3532, 0.1099, 0.8322], ["Si", 0.6019, 0.9469, 0.8319], ["O", 0.5049, 0.3419, 0.591], ["O", 0.2802, 0.2362, 0.2391], ["O", 0.6114, 0.9099, 0.6946], ["O", 0.4103, 0.6541, 0.3748], ["O", 0.0247, 0.7403, 0.8987], ["N", 0.4852, 0.2957, 0.8394], ["O", 0.0805, 0.616, 0.4998], ["Si", 0.989, 0.2975, 0.535], ["Er", 0.7414, 0.896, 0.5443], ["O", 0.9001, 0.5983, 0.2605], ["O", 0.5605, 0.6716, 0.8045], ["Er", 0.1498, 0.4926, 0.618], ["Si", 0.8664, 0.7382, 0.2735], ["Er", 0.8294, 0.1476, 0.3017], ["N", 0.0094, 0.224, 0.0311], ["O", 0.1639, 0.5767, 0.79], ["O", 0.7694, 0.7418, 0.3846], ["O", 0.9202, 0.9887, 0.4718], ["O", 0.0056, 0.0593, 0.2602], ["O", 0.2452, 0.2843, 0.8668], ["Er", 0.2212, 0.5534, 0.0477], ["Si", 0.3674, 0.3526, 0.9071], ["Er", 0.5264, 0.5423, 0.1282], ["Si", 0.4426, 0.6437, 0.5133], ["O", 0.7671, 0.51, 0.4415], ["N", 0.1964, 0.7956, 0.7228], ["O", 0.1932, 0.9935, 0.8792], ["O", 0.3792, 0.8632, 0.2601], ["N", 0.918, 0.9976, 0.9779], ["O", 0.6946, 0.8747, 0.9101], ["O", 0.2347, 0.4657, 0.2406], ["O", 0.6467, 0.5503, 0.9803], ["O", 0.326, 0.3388, 0.4311], ["Er", 0.6888, 0.3537, 0.9188], ["Er", 0.7369, 0.9459, 0.0907], ["Er", 0.3797, 0.6533, 0.7673], ["Si", 0.8835, 0.1432, 0.9907], ["N", 0.8201, 0.048, 0.6724], ["O", 0.8449, 0.4229, 0.0561], ["O", 0.3167, 0.0792, 0.0601], ["O", 0.7886, 0.1517, 0.1019], ["N", 0.8466, 0.2208, 0.8655], ["O", 0.0784, 0.6636, 0.1366], ["Er", 0.0715, 0.5221, 0.3311], ["Er", 0.0958, 0.0357, 0.0552], ["O", 0.5747, 0.8992, 0.458], ["O", 0.1692, 0.8789, 0.1387], ["Er", 0.7842, 0.4318, 0.2517], ["Si", 0.7582, 0.1468, 0.7649], ["Si", 0.1102, 0.778, 0.2163], ["Si", 0.3731, 0.3869, 0.5612], ["O", 0.6272, 0.3645, 0.1107], ["O", 0.3922, 0.0617, 0.4393], ["O", 0.6492, 0.5862, 0.2669], ["O", 0.4126, 0.7537, 0.5965]]}, "structure_after_r2scan": {"lattice_angstrom": [[11.348, -0.329, 0.151], [-0.329, 11.513, -0.251], [0.151, -0.251, 10.924]], "sites_fractional": [["Si", 0.6787, 0.5988, 0.8656], ["Er", 0.8777, 0.8514, 0.8176], ["Si", 0.0215, 0.9663, 0.3461], ["O", 0.2059, 0.7222, 0.3059], ["Er", 0.0743, 0.3064, 0.8266], ["O", 0.3702, 0.4816, 0.9257], ["Er", 0.7797, 0.4079, 0.6076], ["O", 0.4621, 0.9408, 0.8643], ["O", 0.3682, 0.6492, 0.1386], ["N", 0.0649, 0.452, 0.9827], ["O", 0.5541, 0.9384, 0.1031], ["Si", 0.5645, 0.2917, 0.2454], ["O", 0.7203, 0.4849, 0.7819], ["N", 0.9949, 0.8182, 0.303], ["O", 0.9744, 0.3945, 0.6638], ["O", 0.8758, 0.2859, 0.4703], ["Si", 0.155, 0.7329, 0.8349], ["O", 0.5841, 0.6308, 0.5072], ["Er", 0.4508, 0.9449, 0.585], ["Si", 0.9815, 0.3603, 0.0708], ["Er", 0.0283, 0.8026, 0.5419], ["Er", 0.2467, 0.1207, 0.4853], ["N", 0.0544, 0.1798, 0.5819], ["O", 0.4935, 0.1679, 0.1994], ["O", 0.8583, 0.791, 0.6232], ["N", 0.3534, 0.5421, 0.5845], ["O", 0.2759, 0.7475, 0.9246], ["Er", 0.5327, 0.9871, 0.2997], ["Si", 0.1612, 0.9442, 0.7315], ["O", 0.9654, 0.3707, 0.2238], ["N", 0.026, 0.9642, 0.687], ["Si", 0.6851, 0.6142, 0.403], ["N", 0.4661, 0.3859, 0.2966], ["O", 0.654, 0.0861, 0.8444], ["Si", 0.532, 0.2533, 0.7131], ["O", 0.8239, 0.7766, 0.1336], ["Si", 0.3628, 0.1928, 0.1451], ["O", 0.7321, 0.0047, 0.2938], ["Si", 0.9594, 0.0624, 0.6078], ["O", 0.2671, 0.0213, 0.6592], ["Er", 0.3771, 0.8919, 0.0496], ["Si", 0.3471, 0.7234, 0.2681], ["O", 0.0892, 0.3945, 0.4622], ["O", 0.146, 0.9698, 0.4117], ["O", 0.2289, 0.3733, 0.684], ["N", 0.6795, 0.262, 0.695], ["Si", 0.3222, 0.358, 0.3246], ["Er", 0.9215, 0.614, 0.017], ["O", 0.4689, 0.1269, 0.677], ["O", 0.6822, 0.2722, 0.3203], ["O", 0.8026, 0.6755, 0.8847], ["O", 0.3733, 0.3153, 0.0728], ["Er", 0.356, 0.0981, 0.8379], ["Si", 0.6055, 0.9493, 0.827], ["O", 0.4723, 0.3514, 0.6326], ["O", 0.2768, 0.2229, 0.2642], ["O", 0.6124, 0.9135, 0.6827], ["O", 0.4106, 0.6594, 0.3723], ["O", 0.0274, 0.7461, 0.9023], ["N", 0.4932, 0.2799, 0.8645], ["O", 0.0563, 0.6248, 0.4901], ["Si", 0.0024, 0.3048, 0.5375], ["Er", 0.7395, 0.9017, 0.5292], ["O", 0.8976, 0.5999, 0.2383], ["O", 0.5665, 0.6574, 0.814], ["Er", 0.1354, 0.5274, 0.6198], ["Si", 0.8655, 0.7364, 0.2632], ["Er", 0.836, 0.1587, 0.2981], ["N", 0.0164, 0.2225, 0.0212], ["O", 0.1768, 0.5923, 0.8072], ["O", 0.7704, 0.7373, 0.3818], ["O", 0.9284, 0.9853, 0.4642], ["O", 0.0011, 0.0583, 0.2443], ["O", 0.2557, 0.2584, 0.8794], ["Er", 0.2206, 0.567, 0.0128], ["Si", 0.3722, 0.3397, 0.9231], ["Er", 0.5056, 0.5133, 0.1403], ["Si", 0.441, 0.6465, 0.5142], ["O", 0.7643, 0.5102, 0.4429], ["N", 0.1726, 0.7974, 0.7015], ["O", 0.1906, 0.9865, 0.8749], ["O", 0.3892, 0.8549, 0.2472], ["N", 0.9171, 0.9998, 0.9665], ["O", 0.6972, 0.8785, 0.8992], ["O", 0.2433, 0.4562, 0.2732], ["O", 0.6408, 0.5357, 0.9941], ["O", 0.3076, 0.3196, 0.4696], ["Er", 0.6931, 0.347, 0.9247], ["Er", 0.7443, 0.9462, 0.0889], ["Er", 0.3911, 0.654, 0.7733], ["Si", 0.8867, 0.1439, 0.9787], ["N", 0.8154, 0.0609, 0.6483], ["O", 0.8476, 0.4178, 0.0454], ["O", 0.3206, 0.0818, 0.0595], ["O", 0.7924, 0.1509, 0.0993], ["N", 0.8501, 0.2225, 0.8558], ["O", 0.088, 0.6631, 0.1257], ["Er", 0.0725, 0.5198, 0.3218], ["Er", 0.0904, 0.0381, 0.0489], ["O", 0.5706, 0.888, 0.4479], ["O", 0.1716, 0.8864, 0.1341], ["Er", 0.7789, 0.4345, 0.2397], ["Si", 0.7557, 0.1524, 0.7523], ["Si", 0.1172, 0.78, 0.2106], ["Si", 0.3458, 0.3959, 0.5974], ["O", 0.6232, 0.3566, 0.1248], ["O", 0.4051, 0.052, 0.4347], ["O", 0.6446, 0.5753, 0.2651], ["O", 0.4162, 0.755, 0.6087]]}, "run_times": ["r²SCAN and HSE06 on the channel in our DFT code, 2 runs (3 to 12 atoms): 8 to 30 s each on 16 vCPUs (AMD EPYC, Intel Xeon).", "melt, quench and vibrations of the glass with PET-MAD, 6 runs (109 atoms): 1,514 to 2,383 s each on 4 vCPUs (AMD EPYC).", "r²SCAN relaxation of the glass in our DFT code, 6 runs (109 atoms): 130 to 353 s each on 16 vCPUs (AMD EPYC).", "levels of the glass in our DFT code, once with HSE06 and twice with dielectric-dependent PBE0, 6 runs (109 atoms): 195 to 494 s each on 16 vCPUs (AMD EPYC).", "melt and quench of the film with PET-MAD, 16 runs (131 atoms): 1,074 to 2,327 s each on 4 vCPUs (AMD EPYC, Intel Xeon).", "relaxation of the sheet on the film with PET-MAD and D3, 16 runs (167 atoms): 267 to 628 s each on 4 vCPUs (AMD EPYC, Intel Xeon).", "r²SCAN+rVV10 relaxation of the stack in our DFT code, 16 runs (167 atoms): 68 to 155 s each on 16 vCPUs (AMD EPYC, Intel Xeon)."]}